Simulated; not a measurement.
{"compound": "Ga(CH2tBu)2(acac)", "formula": "C15H29GaO2", "g_per_mol": 311.1, "ligands_with_charges_guessed_from_their_bond_lengths": {"CH2tBu": "CC(C)(C)[CH2-], bound by 1 C in the start", "acac": "CC(=O)C=C(C)[O-], bound by 2 O in the start"}, "crystal": "This packing is hypothetical. The start is the measured structure of In(CH2tBu)2(acac) (at 90 K, Beachley et al., 2003, doi:10.1021/om0304154; COD 4062247), with its In replaced by Ga. A real crystal of the compound, if there is one, may pack or join in another way, which would probably make it less volatile. As it's used here, it's in P-1 and is made of molecules, with 2 C15H29GaO2 in a primitive cell.", "method": "Plane-wave PAW DFT in VASP 6.6.1, at 520 eV, without spin–orbit coupling. rev-vdW-DF2 relaxed the crystal, with its cell and in its starting symmetry unless a mode at Γ proved clearly unstable, and the free molecule. r²SCAN-D4, r²SCAN+rVV10 and, in all but the dearest crystals, PBE0-D4 are single points on those structures. The compound is taken to stay this crystal and to evaporate whole: melting, other crystal forms, the loss of a ligand and decomposition weren't calculated, so a value doesn't show that it can be sublimed. Each molecule is in a cube that keeps it over 9 Å from its images, with a dipole correction. The crystal's k-mesh is 2×2×2 for its energies, in a primitive cell of 9.5×9.6×9.7 Å. PBE0's exact exchange is cut off at 7 Å in both phases. No larger or smaller molecule was tried in the vapour. Its vibrations weren't calculated, so it has no vapour pressure, and the crystal's stability is untested.", "known_errors": ["In a check against measurements, rev-vdW-DF2 met our marks for enthalpies and temperatures, but missed our mark for changes between like compounds. They're mostly halides, carbonyls, cyclopentadienyls and β-diketonates, with no amide or alkoxide. Some vibrations, single points and gases' shapes were redone after its first scores.", "On 69 measured crystals the enthalpy's mean error was 13% in rev-vdW-DF2, 13% in r²SCAN-D4, 19% in r²SCAN+rVV10 and 11% in PBE0-D4, with biases of +8%, +3%, +17% and +3%. Part of that is the measurements', as two of one compound differ by 13% on average, in the 39 that have several. In rev-vdW-DF2 the change between 92 like pairs was off by 14 kJ/mol (81% of its mean size), with the right sign in 40 of the 53 changes of 10 kJ/mol or more.", "On 29, the kelvins at which a measured pressure is reached were off by 8%, 12%, 8% and 12%, in that order of methods, and the pressures by a mean 1.0, 1.6, 1.0 and 1.7 powers of ten. For the 16 metal-organics, hypothetical packings included, log10 of the calculated pressure over the measured one averaged +1.2, +1.9, +0.1 and +2.4, and 9 M(acac)3's entropies of sublimation were 12 to 20% too high, which r²SCAN+rVV10's high enthalpies offset.", "Hypothetical packings were off by 24% in 25 enthalpies and 15% in 6 temperatures, in rev-vdW-DF2. The worst temperature, ZrBr4's, was off by -44%.", "A second DFT program, our DFT code, repeated 44 early crystals' static energies on the same structures. It differed by a mean 1.5% in r²SCAN+rVV10, but was always lower in rev-vdW-DF2: by 4 to 7% for compounds with carbon, and by up to 18% for halides.", "In small crystals, 680 eV (six tested) or finer grids (five) moved the static energies by 0.6% at most. Another 3 Å on the least vacuum and the mesh's least repeat (eleven) moved them by up to 0.3%, or 2% in SbI3. A larger cell for the vibrations moved six crystals' entropies by up to 1.6%, and their lowest optical modes by up to 7%, but in 39 whose first cell had forces of over 0.04 eV/Å it moved the entropy by up to 6%, and in 17 of those a low mode by 10 to 58%. ", "For a random 30 early molecules of over 35 atoms, a longer search of the gas's shapes, from another seed, gained at most 0.6 kJ/mol (0.3% of the static energy). "], "spin": {"net_unpaired_electrons": "0", "about": "No other spin of the crystal's own molecule was calculated."}, "sublimation": [{"change": "Ga(CH2tBu)2(acac), crystal → Ga(CH2tBu)2(acac), gas", "static_energy_kJ_per_mol": {"rev-vdW-DF2": 108.9, "r²SCAN-D4": 99.3, "r²SCAN+rVV10": 112.4, "PBE0-D4": 97.0, "range": "15.4 kJ/mol, 15% of their mean size"}, "enthalpy_at_298_K_kJ_per_mol_guessed_as_2RT_less": {"rev-vdW-DF2": 103.9, "r²SCAN-D4": 94.3, "r²SCAN+rVV10": 107.4, "PBE0-D4": 92.1, "range": "15.3 kJ/mol, 15% of their mean size"}}], "parts_of_the_first_static_energy_kJ_per_mol": {"parting_the_rigid_molecules_in_rev-vdW-DF2": 112.0, "their_relaxing_in_the_gas_in_rev-vdW-DF2": -3.1, "the_D4_term_of_r²SCAN-D4": 68.5, "the_D4_term_of_PBE0-D4": 110.7}, "in_rev-vdW-DF2": {"mean_bonds_Å": {"relaxed_crystal": {"Ga–O": 1.985, "Ga–C": 1.99}, "gas": {"Ga–O": 1.982, "Ga–C": 1.983}}, "crystal": {"density_g_per_cm3": 1.25, "short_contacts_between_molecules_Å": {"C···H": 2.65, "H···H": 2.2, "O···H": 2.69, "Ga···O": 3.41}, "space_group": "P-1", "hall_symbol": "-P 1", "cell_Å_and_degrees": [9.466, 9.611, 9.735, 101.647, 92.935, 106.436], "fractional_sites": "Ga 0.5199 0.6449 0.7163; O 0.4405 0.6489 0.5247; O 0.4731 0.8289 0.8045; C 0.3736 0.8735 0.5926; C 0.3837 0.7482 0.4950; C 0.4171 0.9084 0.7384; C 0.3232 0.7223 0.3432; C 0.3973 0.0457 0.8297; C 0.8357 0.9536 0.8606; C 0.7931 0.8999 0.5966; C 0.0008 0.8395 0.7147; C 0.2396 0.5865 0.9490; C 0.1402 0.3178 0.8289; C 0.1401 0.5111 0.6920; C 0.8403 0.8441 0.7233; C 0.2269 0.4730 0.8094; C 0.7385 0.6865 0.7208; C 0.3824 0.4707 0.7701; H 0.3257 0.9495 0.5516; H 0.4028 0.6916 0.2738; H 0.2966 0.8195 0.3193; H 0.2212 0.6267 0.3200; H 0.5004 0.1092 0.8997; H 0.3119 0.0125 0.8995; H 0.3636 0.1170 0.7677; H 0.8678 0.9146 0.9532; H 0.7237 0.9647 0.8688; H 0.9136 0.0648 0.8660; H 0.7926 0.8218 0.4963; H 0.8702 0.0096 0.5941; H 0.6806 0.9111 0.6013; H 0.0098 0.7627 0.6169; H 0.0405 0.8014 0.8048; H 0.0761 0.9510 0.7156; H 0.1286 0.5854 0.9798; H 0.2990 0.7003 0.9405; H 0.3002 0.5591 0.0347; H 0.0291 0.3162 0.8596; H 0.1992 0.2852 0.9119; H 0.1252 0.2324 0.7302; H 0.0268 0.5064 0.7178; H 0.1308 0.4319 0.5901; H 0.1936 0.6241 0.6777; H 0.7765 0.6483 0.8121; H 0.7513 0.6079 0.6255; H 0.3708 0.3784 0.6773; H 0.4423 0.4448 0.8578"}, "gas": {"Ga(CH2tBu)2(acac)": {"search": "The learned potential OrbMol-v2 relaxed 32 shaken starts, with any groups turned, and no other isomer tried. DFT relaxed the shape that it has in the crystal's start, and the potential's lowest. The second ended lower, by 0.4 kJ/mol.", "ligand_atoms_at_bonding_distance": "Ga has 2 C and 2 O", "dipole_D": 3.03, "structure_Å": "Ga -0.270 -0.547 0.318; O -0.751 0.474 -1.312; O 1.292 0.621 0.676; C 1.024 2.073 -1.205; C -0.118 1.491 -1.784; C 1.659 1.632 -0.032; C -0.691 2.064 -3.050; C 2.873 2.357 0.480; C 1.935 -1.631 -2.085; C 1.733 -4.037 -1.449; C 2.739 -2.412 0.162; C -1.600 2.310 1.690; C -3.193 1.079 3.169; C -3.459 0.953 0.687; C 1.662 -2.593 -0.920; C -2.435 1.028 1.830; C 0.261 -2.346 -0.324; C -1.528 -0.219 1.815; H 1.451 2.939 -1.709; H -0.713 1.280 -3.823; H -0.121 2.925 -3.419; H -1.735 2.364 -2.870; H 3.718 1.652 0.535; H 2.680 2.704 1.507; H 3.150 3.211 -0.149; H 1.972 -0.584 -1.746; H 1.148 -1.710 -2.854; H 2.901 -1.861 -2.564; H 1.532 -4.761 -0.642; H 2.729 -4.260 -1.866; H 0.987 -4.201 -2.244; H 2.571 -3.110 0.999; H 2.731 -1.389 0.567; H 3.743 -2.613 -0.247; H -2.239 3.204 1.784; H -1.095 2.360 0.713; H -0.826 2.362 2.474; H -3.871 1.949 3.210; H -2.491 1.154 4.015; H -3.799 0.169 3.312; H -2.962 0.921 -0.295; H -4.131 1.827 0.704; H -4.083 0.048 0.781; H 0.094 -3.049 0.513; H -0.505 -2.597 -1.083; H -2.154 -1.125 1.914; H -0.878 -0.206 2.713"}}}, "run_times": ["r²SCAN single point on a molecule, to choose its spin, in VASP (47 atoms): 59 s on 16 vCPUs (AMD EPYC).", "rev-vdW-DF2 relaxation of a crystal and its cell in VASP (94 atoms): 945 s on 16 vCPUs (AMD EPYC).", "single points on a crystal, up to r²SCAN+rVV10, in VASP (94 atoms): 503 s on 16 vCPUs (AMD EPYC).", "single points on a crystal, up to PBE0, in VASP (94 atoms): 3,821 s on 16 vCPUs (AMD EPYC).", "rev-vdW-DF2 single point on a molecule in its crystal's shape, in VASP (47 atoms): 129 s on 16 vCPUs (AMD EPYC).", "a search of a molecule's shapes, with the learned potential OrbMol-v2 (47 atoms): 107 s on 8 vCPUs (Intel Xeon).", "rev-vdW-DF2 relaxation of a molecule in VASP, 2 runs (47 atoms): 930 to 1,019 s each on 16 vCPUs (AMD EPYC, Intel Xeon).", "single points on a molecule, up to r²SCAN+rVV10, in VASP (47 atoms): 440 s on 16 vCPUs (Intel Xeon).", "single points on a molecule, up to PBE0, in VASP (47 atoms): 632 s on 16 vCPUs (AMD EPYC)."]}